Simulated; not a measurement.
{"formula": "Rb2Si2O5", "space_group": "C2/c", "property": "Seebeck coefficient against doping and temperature", "of": {"carriers": "electrons"}, "method": {"name": "Boltzmann equation at a constant relaxation time, on r²SCAN's bands with spin–orbit coupling", "program": "The DFT code and BoltzTraP2 26.3.1", "known_error": "In our only tests with gaps over 1 eV in r²SCAN, on three oxides and TiCoSb, whose gaps reach 2.2 eV, it fell short of all 14 measured coefficients, typically by a third. Our checks add no k-points between the lines that a note describes, so a value can occasionally be off by several times what they show, above all where many bands cross near an edge, as in a supercell."}, "notes": ["Each mass is that of one parabolic band with as many electrons and the same conductivity or Seebeck coefficient.", "The values without an axis are for grains of all orientations side by side. In so low a symmetry the axes are the conductivity's principal ones, which are found anew at each doping and temperature.", "While one sign of carrier conducts, the coefficient depends on how the relaxation time changes with energy, and not on its length. The second set of values has scattering in proportion to the density of states, which in doped crystals missed measurements by more, nearly always falling short, and sometimes had the wrong sign.", "The highest power factor is sought among the dopings of 10¹⁷ to 10²¹ per cm³ that give the coefficient the carriers' own sign, and leave the Fermi level within 0.5 eV of the gap.", "Doping only moves the Fermi level in the static crystal's bands, which is crude at 10²¹ per cm³. Phonon drag and polarons are left out, and whether the crystal can be so doped or so heated isn't calculated.", "The remaining notes are on the crystal's structure and ground state.", "The gap in r²SCAN is typically 20 to 30% too narrow, by our tests."], "caution": "Some of these results are doubtful; see the notes after them.", "structure": {"cell": {"a": 10.142, "b": 8.417, "c": 14.752, "beta": 89.79}, "sites": [["Rb", "8f", 0.0799, 0.1132, 0.1038], ["Rb", "8f", 0.1512, 0.4004, 0.5727], ["Si", "8f", 0.1142, 0.2056, 0.8191], ["Si", "8f", 0.1394, 0.4122, 0.2941], ["O", "4e", 0, 0.3482, 0.25], ["O", "4e", 0, 0.8632, 0.25], ["O", "8f", 0.0814, 0.1684, 0.9211], ["O", "8f", 0.1307, 0.3943, 0.7959], ["O", "8f", 0.1683, 0.3349, 0.3888], ["O", "8f", 0.2466, 0.3767, 0.2127]], "relaxed_in": "r²SCAN", "starting_structure": "a calculated one from the Materials Project"}, "values": {"net_doping_per_cm3": [1e+18, 1e+19, 1e+20, 1e+21], "seebeck_coefficient_microvolt_per_K": {"300 K": [-398, -208, -66, null], "600 K": [-488, -293, -120, null], "900 K": [-541, -344, -161, null]}, "seebeck_coefficient_with_scattering_by_density_of_states_microvolt_per_K": {"300 K": [-354, -168, -43, null], "600 K": [-442, -248, -85, null], "900 K": [-493, -297, -120, null]}, "seebeck_coefficient_by_axis_microvolt_per_K": {"best conducting": {"300 K": [-398, -208, -66, null], "600 K": [-488, -293, -120, null], "900 K": [-542, -345, -162, null]}, "second": {"300 K": [-398, -208, -66, null], "600 K": [-488, -293, -120, null], "900 K": [-542, -345, -162, null]}, "third": {"300 K": [-398, -208, -65, null], "600 K": [-487, -292, -118, null], "900 K": [-539, -342, -158, null]}}, "conductivity_over_relaxation_time_1e18_per_ohm_m_s": {"300 K": [0.058, 0.58, 5.6, null], "600 K": [0.057, 0.57, 5.5, null], "900 K": [0.056, 0.56, 5.4, null]}, "conductivity_over_relaxation_time_by_axis_1e18_per_ohm_m_s": {"best conducting": {"300 K": [0.061, 0.61, 5.9, null], "600 K": [0.06, 0.6, 5.8, null], "900 K": [0.059, 0.58, 5.7, null]}, "second": {"300 K": [0.059, 0.59, 5.7, null], "600 K": [0.058, 0.58, 5.7, null], "900 K": [0.057, 0.57, 5.6, null]}, "third": {"300 K": [0.055, 0.54, 5.2, null], "600 K": [0.053, 0.53, 5.1, null], "900 K": [0.052, 0.52, 5.0, null]}}, "fermi_level_above_the_conduction_band_bottom_eV": {"300 K": [-0.05, 0.02, 0.16, null], "600 K": [-0.16, -0.04, 0.14, null], "900 K": [-0.29, -0.11, 0.12, null]}, "conductivity_mass_in_electron_masses": {"300 K": [0.48, 0.48, 0.5, null], "600 K": [0.49, 0.5, 0.51, null], "900 K": [0.51, 0.51, 0.52, null]}, "seebeck_mass_in_electron_masses": {"300 K": [0.48, 0.48, 0.48, null], "600 K": [0.48, 0.48, 0.48, null], "900 K": [0.48, 0.48, 0.48, null]}, "highest_power_factor_over_relaxation_time_1e10_W_per_m_K2_s": {"300 K": 2.9, "600 K": 8.0, "900 K": 14}, "doping_at_that_power_factor_per_cm3": {"300 K": 3e+19, "600 K": 8e+19, "900 K": 1e+20}, "seebeck_coefficient_at_that_power_factor_microvolt_per_K": {"300 K": -131, "600 K": -137, "900 K": -137}, "gap_of_these_bands_eV": 4.76}, "ground_state": {"method": "r²SCAN", "program": "dft", "energy_above_hull_meV_per_atom": 10, "magnetic_order": "none"}, "notes_on_the_results": {"notes": ["The bands have a gap of 4.76 eV, against a gap of 4.76 eV without spin–orbit coupling.", "The sums count the calculated bands' states within 1.2 eV of the band edges, with BoltzTraP2's limit on the Fermi function's argument (fd._FD_XMAX) set to 60. For the second set, our script finds the mean squared velocity at each energy in bins of 0.005 meV, on up to eight randomly shifted k-meshes.", "BoltzTraP2 interpolated the bands from 861 k-points that symmetry leaves distinct, and misses further points near the edges by about 1 meV. The crystal's lattice planes lie up to 14.8 Å apart, so each k-point near a band edge was put on a line of 16 across the zone, at right angles to those planes. As a check, the sums were repeated with lines of half as many, and with a Fourier series that is smoother from one line to the next, each time with other random shifts. That changes the given tables of Seebeck coefficients and conductivities by 3% or less, with a coefficient's size taken as at least 86 μV/K and at most 500.", "A null Seebeck coefficient at one doping is where the Fermi level would lie over 0.5 eV beyond the gap, which wasn't calculated.", "The remaining notes are on the crystal's structure and ground state.", "The crystal's relaxation moved far from the starting structure.", "The crystal lies 10 meV per atom above another structure of this formula, one built by analogy with a form of Cs₂Si₂O₅, in space group P2_1/c."]}, "run_times": {"this_property": ["r²SCAN+SOC single point with band energies, 3 runs (36 atoms, 16 k-points): from 41 s (bands at 24 k-points) to 1.9 min (bands at 59 k-points) on 16 vCPUs (Intel Xeon), summing to 4.1 min.", "r²SCAN+SOC single point with band energies, 5 runs (36 atoms, 16 k-points, bands at 157 k-points): 5.0 to 8.2 min each on 16 vCPUs (Intel Xeon), summing to 31 min.", "BoltzTraP2, band interpolation and Boltzmann transport, 3 runs (36 atoms, 18 bands): from 13 s (433 irreducible k-points) to 34 s (861 irreducible k-points) on 4 vCPUs (AMD EPYC), summing to 75 s.", "Together these used 9.6 vCPU-hours."]}}